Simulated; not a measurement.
{"formula": "YbMg2Sb2", "space_group": "P-3m1", "property": "phonon-limited electrical resistivity", "method": {"name": "An attempt at harmonic phonons and their coupling to the electrons by linear response in PBEsol, with spin–orbit coupling, and then at the Boltzmann equation, whose result our own script scales to the converged plasma energy", "program": "dft", "known_error": "In our tests on 16 heavy metals it gave 0.6 to 1.3 times the measured resistivities, and typically 0.85 times, but no crystal in those tests has f electrons among its bands. Those runs had passed the checks that this one failed."}, "notes": ["The second relaxation and the linear response have no dispersion forces.", "The second relaxation has no spin–orbit coupling.", "It's in PBEsol since we don't run r²SCAN's linear response with spin–orbit coupling.", "The remaining notes are on the crystal's structure and ground state.", "r²SCAN binds trivalent Yb too weakly, by about 0.6 eV for each Yb atom beyond its usual error, and divalent YbCl₂ by 0.4, in our tests against measurement."], "caution": "Some of these results are doubtful; see the notes after them.", "structure": {"cell": {"a": 4.629, "c": 7.405}, "sites": [["Yb", "1a", 0, 0, 0], ["Mg", "2d", "1/3", "2/3", 0.3664], ["Sb", "2d", "1/3", "2/3", 0.7591]], "relaxed_in": "r²SCAN+rVV10", "starting_structure": "a measured one from the Crystallography Open Database"}, "values": {"resistivity_300K_microohm_cm": null}, "ground_state": {"method": "r²SCAN+rVV10", "program": "dft", "energy_above_hull_meV_per_atom": 0, "magnetic_order": "none"}, "notes_on_the_results": {"notes": ["No value is given. It is a semimetal or a poor metal, with a plasma energy of 1.0 eV in PBEsol, whose few carriers depend too much on the functional and the mesh.", "The run's numbers follow all the same. They may be far off.", "The DFT code relaxed the crystal again in PBEsol, where its volume is 1.5% smaller. Linear response gave its harmonic phonons and their coupling to the electrons, with spin–orbit coupling, on a mesh that stands for a supercell 14 Å wide. The electrons' smearing of 0.4 eV, with which the phonons were calculated, can hide a weak charge-density wave. For the sums over the Fermi surface, the phonons and their coupling were interpolated onto a much denser mesh.", "By the Boltzmann equation, phonons give a perfect crystal 48.3 μΩ cm at 300 K, as the inverse of its mean conductivity. It is 38.1 in the plane of a and b, and 104 along c.", "Carriers, in PBEsol: a plasma energy of 0.97 eV, 0.23 states per eV per atom at the Fermi level, and a root mean square speed of 0.21 × 10⁶ m/s. The plasma energy is a root mean square over directions. It is 1.11 in the plane of a and b, and 0.613 along c.", "Scattering: λ = 0.03, and λ_tr = 0.08 with each collision counted by how much it turns the current. Half of λ_tr comes from phonons under 11.2 meV. The lifetime, by Drude's formula, is 107 fs.", "In μΩ cm, the resistivity is 1207 λ_tr over the square of the plasma energy in eV, times 0.98 for how fully 300 K excites the phonons, and times 0.50 for the rest: the current favours the states that scatter least, and the bands change within kT of the Fermi level. With only the temperature and the phonons' excitation changed, as in Ziman's formula, it rises by 0.349% per K at 300 K, and falls to 9.67 μΩ cm at 77 K, where that formula errs high. Half of the resistivity at 77 K comes from phonons under 8.8 meV.", "The mean free path, weighted by the current, is 28.5 nm. A square wire 8 nm wide along a, the best of three directions at right angles, would have 135 μΩ cm, if its walls scatter every electron diffusely. Wires in other directions may differ: in our two tests on cubic metals, they gave up to 7% more in NiAl, and about twice as much in ReO₃.", "By Drude's formula, the resistivity is scaled from the plasma energy on the Fermi surface's mesh to the converged one. The mean free path isn't scaled, and its change with the mesh isn't given. With an eighth of the points on the mesh for the Fermi surface, the resistivity comes out 7% lower, and changes by up to 12% along single directions, and the wire's differs by under 1%. The density of states on the mesh for the Fermi surface is 7% above the converged one, so λ is probably about as much too high. The figure that is given for the states at the Fermi level is the converged one, and not the mesh's. The phonons' own mesh wasn't refined. At q = (0.5, 0, 0) and q = (0.5, 0, 0.5) in the reciprocal axes of the cell that is given, where a distortion would double the primitive cell, the phonons are merely interpolated, so an instability there could be missed.", "PBEsol treats the f electrons of Yb as ordinary band electrons, which is wrong where they are nearly localised. Their repulsion, which is left out, makes them heavier and scatters the carriers, so the real resistivity may be several times higher. Semilocal functionals put Yb's filled 4f levels too high, which makes metals of some of its compounds that are really insulators, and this may be one.", "The remaining notes are on the crystal's structure and ground state.", "r²SCAN puts ytterbium's filled 4f states too high, which often closes a gap. In that functional the crystal's electrons nearly fill whole bands, so the real one may well be a semiconductor.", "Spin–orbit coupling takes the ground state's density of states at the Fermi level from 0.17 to 3.19 per eV per atom. So large a change may come from a sharp peak, and is then unreliable."]}, "run_times": {"this_property": ["PBEsol single point, 2 runs (5 atoms): 4 s (75 k-points) and 7 s (756 k-points) on 4 vCPUs (Intel Xeon).", "PBEsol relaxation (5 atoms, 320 k-points, 5 steps): 10 s on 4 vCPUs (Intel Xeon).", "PBEsol+SOC DFPT electron–phonon coupling with its ground state, Boltzmann resistivity and Eliashberg equations (5 atoms, 144 k-points, 18-point q-mesh, 3,888-point fine k- and q-mesh): 14 min on 60 vCPUs (Intel Xeon).", "Together these used 14 vCPU-hours."]}}